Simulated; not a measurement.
{"formula": "Sc3Si", "space_group": "Pnma", "property": "magnetic moments under pressure", "method": {"name": "r²SCAN, from cells of slightly less and more volume with the shape and atoms relaxed, at 0 K", "program": "dft", "known_error": "In our tests of r²SCAN on three strongly magnetic metals, the net moment's fall with pressure was within 12% of the measured one in two of them, but three times too small in YFe₂, and in 29 crystals whose d ln m/d ln V was 1 or more, another meta-GGA found no magnetic order in half, and typically differed by a factor of two in the rest."}, "notes": ["The remaining notes are on the crystal's structure and ground state.", "r²SCAN can give a metal moments that are too large, or that the real one lacks, and can choose the wrong order."], "caution": "The crystal's structure or ground state is in some doubt; see the notes after the results.", "structure": {"cell": {"a": 7.218, "b": 8.44, "c": 5.744}, "sites": [["Sc", "4c", 0.0319, 0.25, 0.117], ["Sc", "8d", 0.1759, 0.0536, 0.6531], ["Si", "4c", 0.3803, 0.25, 0.9339]], "relaxed_in": "r²SCAN", "starting_structure": "a calculated one from the Alexandria database"}, "values": {"log_moment_slope_with_log_volume": 0.44, "hydrostatic_bulk_modulus_GPa": 75.3}, "ground_state": {"method": "r²SCAN", "program": "dft", "energy_above_hull_meV_per_atom": 47, "magnetic_order": "antiferromagnetic"}, "notes_on_the_results": {"notes": ["With 2% less and more volume (steps of 0.02 in ln V), and the shape and atoms relaxed, in the same magnetic order, the pressure changes by +1.56 and −1.45 GPa, which is a bulk modulus of 75.3 GPa. Each 1% of volume changes a by 0.27%, b by 0.31% and c by 0.41%.", "The integral of the spin density's size, which is 0.40 μB per atom, changes by −0.85% when squeezed and by +0.90% when stretched, so d ln m/d ln V is 0.44.", "The remaining notes are on the crystal's structure and ground state.", "In its magnetic order, a distortion shifts atoms by up to 0.02 Å, which is averaged out in the structure that is given."]}, "run_times": {"this_property": ["r²SCAN relaxation in a fixed cell, 7 runs (32 atoms, 126 k-points, spin-polarised): from 2.2 min (1 step) to 5.3 min (4 steps) on 16 vCPUs (AMD EPYC), summing to 26 min."]}}